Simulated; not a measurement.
{"formula": "KPaVO4", "space_group": "Imma", "property": "orbital make-up of the electronic states", "method": {"name": "r²SCAN+U (U = 1 eV on V), with Löwdin's projections of the states", "program": "our DFT code", "known_error": "In our tests on eleven compounds of Cr to Ni, VASP's U, which acts on other orbitals than our DFT code's, gave the d states 1 to 9 points more of the valence edge, in one made the lowest empty state another band's, and moved the d states' centre up by up to 0.4 eV and the anion's p down by up to 0.6 in the five where those were compared, while another choice of orbitals often changes a share by 10 to 60% of itself."}, "notes": ["Our DFT code projects the states on free atoms' orbitals, made orthogonal by Löwdin's method, and our own script averages over energy, so counts and shares are approximate.", "A shell's centre is the mean energy of the middle 80% of its filled states, over all its element's atoms, and its marks are the means around their 10% and 90% points. Its count includes its share of the bonds, so a formally empty shell has one too.", "What a shell has below the lowest energy that is counted, as in the 2s bands of N, O and F, is left out, so its count can be short.", "Energies are from the valence-band top, and states are counted down to −12 eV, or −17 for K 3p. A shell may have gaps between its marks, so its centre is a mean and needn't be a level. Weight in a distant band can pull a mark far out, and the centre too.", "The U lowers the filled states of the shell that it acts on and raises the empty ones, so these figures depend on its size.", "In reality the 5f states of Pa are much changed by spin–orbit coupling and by correlation, which are left out, so their figures are only a rough guide.", "The shares of the highest filled and the lowest empty state are means over any states that are degenerate with them. Those within 0.3 eV can differ, since a flatter band nearby can outweigh that state.", "The rest of the states lies in shells that aren't named, such as most elements' outer s, or in no orbital, as between the atoms. Most metals' empty p shells aren't projected on, so their neighbours' counts and shares take in part of that weight.", "The d shell of Pa is wide enough to take in part of the neighbours' states, so its weight in the filled states can be too high.", "The remaining notes are on the crystal's structure and ground state.", "Few compounds of Pa have been made, so a missing competing phase is likelier than usual.", "In our tests on oxides, the gap in r²SCAN with a U missed measured ones by 0.5 eV on average, and was about as often too wide as too narrow.", "With spin–orbit coupling a gap in r²SCAN+U is usually too narrow, so it needn't be nearer the real one than the gap without.", "r²SCAN+U can choose the wrong magnetic order, or give one to a crystal that really has none."], "structure": {"cell": {"a": 6.942, "b": 7.257, "c": 8.787}, "sites": [["K", "4e", 0, 0.25, 0.6273], ["Pa", "4a", 0, 0, 0], ["V", "4c", 0.25, 0.25, 0.25], ["O", "8h", 0, 0.0587, 0.234], ["O", "8i", 0.1911, 0.25, 0.005]], "relaxed_in": "r²SCAN+U (U = 1 eV on V)", "starting_structure": "a calculated one from the Alexandria database"}, "values": {"filled_shells": {"K 3p": {"electrons_per_atom": 5.9, "centre_eV": -13.37, "lower_mark_eV": -13.5, "upper_mark_eV": -13.2}, "Pa 6d": {"electrons_per_atom": 1.6, "centre_eV": -5.15, "lower_mark_eV": -6.0, "upper_mark_eV": -3.5}, "Pa 5f": {"electrons_per_atom": 1.6, "centre_eV": -3.62, "lower_mark_eV": -5.1, "upper_mark_eV": -1.6}, "V 3d": {"electrons_per_atom": 3.4, "centre_eV": -0.89, "lower_mark_eV": -4.4, "upper_mark_eV": 0.0}, "O 2p": {"electrons_per_atom": 4.8, "centre_eV": -4.14, "lower_mark_eV": -5.6, "upper_mark_eV": -2.9}}, "shares_within_0.3_eV_of_the_valence_band_top_percent": {"V 3d": 83, "O 2p": 10, "Pa 5f": 4, "Pa 6d": 1, "the rest": 1}, "shares_within_0.3_eV_of_the_conduction_band_bottom_percent": {"Pa 5f": 95, "V 3d": 2, "Pa 6d": 1, "O 2p": 1, "the rest": 1}, "shares_of_the_highest_filled_state_percent": {"V 3d": 77, "O 2p": 15, "Pa 5f": 5, "the rest": 3}, "shares_of_the_lowest_empty_state_percent": {"Pa 5f": 97, "V 3d": 1, "O 2p": 1, "the rest": 1}}, "ground_state": {"method": "r²SCAN+U", "program": "our DFT code", "energy_above_hull_meV_per_atom": 157, "magnetic_order": "antiferromagnetic"}, "notes_on_the_results": {"notes": ["The highest energy at which K 3p holds most of the states is −13.14 eV, and the next band begins 6.65 eV above that."]}, "run_times": {"this_property": ["Our DFT code, r²SCAN+U single point with density of states (14 atoms, 5×5×5 k-mesh, 11×11×11 k-mesh for the density of states, spin-polarised): 1.7 min on 16 vCPUs (Intel Xeon)."]}}